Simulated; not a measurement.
{"property": "hyperfine couplings of a paramagnetic defect, as ESR and ENDOR would see them", "host": "monoclinic ZrO₂", "formula": "ZrO2", "defect": "C on a site of O next to Ga on a site of Zr", "symbol": "C_O–Ga_Zr", "charge": 0, "spin_S": "1/2", "lies_on": "site 2 of O's 2 kinds (3 Zr at a mean 2.09 Å in the crystal)", "method": "Every coupling is calculated by DFT, and not measured, in the plane-wave PAW program VASP 6.6.1 (a patched build), with the tensors as in Szász, Hornos, Marsman and Gali (Phys. Rev. B 88, 075202). Each is under its method's name: the screened hybrid HSE06; DD-PBE0, an unscreened hybrid with a share of 1/ε∞ = 0.206 of exact exchange (with ε∞ from r²SCAN in our DFT code); the meta-GGA r²SCAN; or the GGA PBEsol. With less exact exchange a trapped carrier tends to spread further. The cell has 144 sites, on r²SCAN's lattice from our DFT code, with the Γ point alone, a cutoff of 405 eV and the PAW files C, Ga_d_GW, O and Zr_sv_GW. The starting structure and the spin came from an earlier search over sites, shapes and spins, in r²SCAN and HSE06 in our DFT code. HSE06 relaxed it at that spin, aiming at forces under 0.05 eV/Å. Each method was then made self-consistent at that one structure and spin, from HSE06's orbitals. The contact term includes VASP's perturbative term for the core's polarisation at C and O, which VASP finds with a GGA's potential in every method. It leaves out the frozen core's polarisation at Ga and Zr. The calculation is scalar-relativistic, with no spin–orbit coupling, and so has no g shift and no orbital term. It has no vibrations either. Nuclear spins, moments and abundances are from EasySpin's table, after Stone (IAEA INDC(NDS)-0658 and 0650).", "lab_check": "For nuclei other than transition-metal guests' own, the method passed its check against 73 measured couplings of 45 centres: HSE06's median error in a coupling's size was 7%, with 65 within 30%. DD-PBE0's was 7%, r²SCAN's 10% and PBEsol's 19%. HSE06's median error in 16 measured quadrupole couplings' sizes was 8%, and 58 of 71 centres had the point group of their source's model. Signs weren't checked, and many of the measured values were read from abstracts or from others' tables. Another 8 measured centres have no finished calculation.", "known_error": "In tests in HSE06 on a few centres, the largest coupling of the atom with the most spin changed by up to 7% in a cell twice as large (5 centres, in SiC, AlN, Si₃N₄ and HfO₂), by up to 3% with a higher cutoff and finer grids (9 centres), and by under 1% when relaxed further (10). In the first two of those tests, weaker couplings changed by up to 11% and 6%. All of those were at the Γ point. For five more centres in smaller cells of InGaZnO₄, In₂O₃ and ZnO, three of them at a mean-value point, the higher cutoff and finer grids changed none by over 4%. In narrower gaps the spin reaches further, and the errors are larger: for Se⁺ in Si, in PBEsol, 512 sites on a mesh changed the nearest Si's coupling by about 20%, and a weaker one by over a factor of two. Each PAW file was tested on a few small radicals or free ions, against all-electron X2C in PySCF in the same functional, with the coupling's operator by our own code. Each isotope below has VASP's error in a for the worst test with s-like spin, and for the worst with pure p or d spin, whose a comes from polarisation alone, where there was such a test. Those errors are percentages of the all-electron HSE06 value, and a positive one lies on the side away from zero. With p or d spin, much of r²SCAN's and PBEsol's difference from HSE06 in a is this error in the core's treatment, so b and the atoms' spins compare the functionals more fairly. The field gradients weren't tested in that way. Quadrupole couplings of B, Zn, Ga, Ge and In may be somewhat off. Searching 61 defects again, with three times the random moves, found a lower state at 7 of their 183 stable charges (4%).", "definitions": "Couplings are for H = S·A·I, with the state's whole spin S, and include the sign of the isotope's magnetic moment. The isotropic part a is the contact term. The axial part b is half of the dipolar principal value of largest size, so an axial tensor has a + 2b along its axis and a − b across it. At g = 2, 28.0 MHz splits a line by 1 mT. Vzz is the electric field gradient's principal value of largest size, and η is |Vxx − Vyy|/|Vzz|. In the methods other than HSE06, b and Vzz are from the principal values whose axes lie nearest to HSE06's. An atom's spin is the net spin, in electrons, of all the space that is nearer to it than to any other atom, so a vacancy's is shared among its neighbours. The parts by angular momentum are those within its PAW sphere, which misses much of a diffuse orbital and can take in some of a neighbour's. Places are in Å from the defect's middle. They and the axes are in the Cartesian frame of the primitive cell below. A small v is a vacancy.", "notes": ["In the search this charge was never the lowest, at any Fermi level in the gap, so it would be seen only out of equilibrium, as after light or irradiation.", "A small a of Zr is rough, and wasn't used in finding the point group. The couplings were calculated with VASP's fine grid doubled. "], "structure_in_HSE06": {"in_words": "One C lies between the sites, with 1 O at 1.43 Å, 1 Ga at 1.92 Å and 2 Zr at 2.21 to 2.76 Å. One Ga lies 0.48 Å from a 7-fold site of Zr, with 4 O at 1.86 to 2.32 Å and 1 C at 1.92 Å. A 3-fold site of O is empty, 1.18 Å from the C and 2.38 Å from the Ga. Those two atoms are 1.92 Å apart.", "atoms_as_element_x_y_z_spin": ["C 0.38 -0.37 0.47 0.73", "Ga 0.35 1.11 -0.75 0.01", "O 1.54 -0.37 1.30 0.09", "O -1.31 1.96 -0.80 0.01", "O 1.53 2.32 -1.65 0.00", "O -0.29 0.14 -2.37 0.00", "Zr -2.56 -1.90 -0.02 0.00", "Zr -0.01 -1.46 2.35 0.00", "O 1.20 2.32 1.04 0.01", "O -1.71 -2.47 1.82 0.00", "O 2.24 -0.44 -1.58 0.04", "O -1.24 -3.25 -0.74 0.00", "Zr 2.65 -1.84 -0.07 0.04", "O 1.14 -3.02 1.00 0.02", "O -1.19 0.07 2.96 0.02", "O -3.09 -0.37 -1.39 0.00", "O -3.52 -0.29 1.22 0.00"]}, "spin_on_all_atoms_by_element": {"HSE06": {"C": 0.73, "Ga": 0.01, "O": 0.21, "Zr": 0.06}, "DD-PBE0": {"C": 0.72, "Ga": 0.01, "O": 0.21, "Zr": 0.06}, "r²SCAN": {"C": 0.72, "Ga": 0.0, "O": 0.22, "Zr": 0.06}, "PBEsol": {"C": 0.66, "Ga": 0.01, "O": 0.24, "Zr": 0.09}}, "isotopes": {"¹³C": {"I": "1/2", "γ/2π_MHz/T": 10.708, "natural_abundance_percent": 1.07, "tests_on_radicals": {"with s-like spin": {"all_electron_a_in_HSE06_MHz": 288, "VASP's_error_percent": {"HSE06": 1, "r²SCAN": 9, "PBEsol": 5}}, "with pure p spin": {"all_electron_a_in_HSE06_MHz": 83.2, "VASP's_error_percent": {"HSE06": 5, "r²SCAN": 40, "PBEsol": 19}}, "VASP's_error_in_b_in_HSE06_percent": 3}}, "⁶⁹Ga": {"I": "3/2", "γ/2π_MHz/T": 10.248, "Q_barn": 0.171, "natural_abundance_percent": 60.108, "tests_on_radicals": {"with s-like spin": {"all_electron_a_in_HSE06_MHz": 1783, "VASP's_error_percent": {"HSE06": -1, "r²SCAN": -3, "PBEsol": 0}}, "with pure p spin": {"all_electron_a_in_HSE06_MHz": -310, "VASP's_error_percent": {"HSE06": 22, "r²SCAN": 31, "PBEsol": 5}}, "VASP's_error_in_b_in_HSE06_percent": -2}}, "¹⁷O": {"I": "5/2", "γ/2π_MHz/T": -5.774, "Q_barn": -0.0256, "natural_abundance_percent": 0.038, "tests_on_radicals": {"with s-like spin": {"all_electron_a_in_HSE06_MHz": -275, "VASP's_error_percent": {"HSE06": 3, "r²SCAN": 15, "PBEsol": 6}}, "with pure p spin": {"all_electron_a_in_HSE06_MHz": -58.8, "VASP's_error_percent": {"HSE06": 5, "r²SCAN": 69, "PBEsol": 19}}, "VASP's_error_in_b_in_HSE06_percent": 2}}, "⁹¹Zr": {"I": "5/2", "γ/2π_MHz/T": -3.975, "Q_barn": -0.176, "natural_abundance_percent": 11.22, "tests_on_radicals": {"with pure d spin": {"all_electron_a_in_HSE06_MHz": 241, "VASP's_error_percent": {"HSE06": 16, "r²SCAN": 58}}, "with s-like spin": {"all_electron_a_in_HSE06_MHz": -255, "VASP's_error_percent": {"HSE06": -12, "r²SCAN": -9, "PBEsol": -10}}, "VASP's_error_in_b_in_HSE06_percent": 0}}}, "about_the_shells": "No symmetry was imposed on the runs. The approximate point group has those of the crystal's operations that keep the nearby atoms within 0.07 Å (0.2 Å in a flexible network, if its bonds match), and the main spins and their couplings within 15%, in HSE06 or on a mesh if one was run. Spins and tensors are averaged over it, since the supercell and its k-point often have less symmetry than the defect. Where they split like nuclei by more than that, the group found is too low. A shell is the nuclei of one element that lie about as far from the defect's middle and whose principal values match within about 5% of the largest, by symmetry or by chance. Its values are their mean, and its place, neighbours and axis are those of one of them. Only the defect's own atoms, those with the most spin and the most strongly coupled are given, and none that lies nearly as close to the defect's image in the next cell. The values are for one frozen structure, whose spin can be gathered on fewer atoms than ESR finds. A real centre that hops or tunnels between like distortions shows their average, and one on another of the host's sites may differ.", "approximate_point_group": "C1", "shells": [{"nucleus": "¹³C", "count": 1, "role": "the defect's own and the one with the most spin in HSE06", "place_Å": "0.38 -0.37 0.47", "neighbours": "1 O at 1.43 Å, 1 Ga at 1.92 Å and 2 Zr at 2.21 to 2.76 Å", "spin_on_each_atom": {"HSE06": 0.726, "DD-PBE0": 0.718, "r²SCAN": 0.722, "PBEsol": 0.661}, "spin_in_its_sphere_in_HSE06": {"s": 0.026, "p": 0.362}, "isotropic_a_MHz": {"HSE06": 99.7, "DD-PBE0": 95.8, "r²SCAN": 170, "PBEsol": 77.6}, "core's_part_of_a_in_HSE06_MHz": -77.3, "axial_b_MHz": {"HSE06": 66.7, "DD-PBE0": 66.3, "r²SCAN": 68.9, "PBEsol": 60.4}, "principal_values_in_HSE06_MHz": [233, 36.5, 29.4], "axis_of_b_in_HSE06": "-0.41 0.65 0.64"}, {"nucleus": "⁶⁹Ga", "count": 1, "role": "the defect's own", "place_Å": "0.35 1.11 -0.75", "from_the_nearest_atom_with_the_most_spin_Å": 1.92, "neighbours": "3 O at 1.86 to 1.99 Å and 1 C at 1.92 Å", "spin_on_each_atom": {"HSE06": 0.006, "DD-PBE0": 0.006, "r²SCAN": 0.003, "PBEsol": 0.007}, "spin_in_its_sphere_in_HSE06": {"s": -0.008, "p": -0.001, "d": 0.008}, "isotropic_a_MHz": {"HSE06": -145, "DD-PBE0": -141, "r²SCAN": -160, "PBEsol": -130}, "axial_b_MHz": {"HSE06": 6.12, "DD-PBE0": 6.04, "r²SCAN": 6.22, "PBEsol": 5.51}, "principal_values_in_HSE06_MHz": [-152, -151, -133], "axis_of_b_in_HSE06": "-0.34 0.18 0.92", "quadrupole_coupling_eQVzz/h_MHz": {"HSE06": -56.1, "DD-PBE0": -55.6, "r²SCAN": -54.6, "PBEsol": -51.8}, "η_in_HSE06": 0.41}, {"nucleus": "¹⁷O", "count": 1, "place_Å": "1.54 -0.37 1.30", "from_the_nearest_atom_with_the_most_spin_Å": 1.43, "neighbours": "1 C at 1.43 Å and 3 Zr at 2.17 to 2.30 Å", "spin_on_each_atom": {"HSE06": 0.092, "DD-PBE0": 0.092, "r²SCAN": 0.091, "PBEsol": 0.096}, "spin_in_its_sphere_in_HSE06": {"s": 0.001, "p": 0.058}, "isotropic_a_MHz": {"HSE06": -9.83, "DD-PBE0": -8.92, "r²SCAN": -20.9, "PBEsol": -3.14}, "core's_part_of_a_in_HSE06_MHz": 11.2, "axial_b_MHz": {"HSE06": -15.0, "DD-PBE0": -15.0, "r²SCAN": -13.9, "PBEsol": -14.9}, "principal_values_in_HSE06_MHz": [-39.8, 6.54, 3.79], "axis_of_b_in_HSE06": "-0.38 0.66 0.65", "quadrupole_coupling_eQVzz/h_MHz": {"HSE06": -6.42, "DD-PBE0": -6.39, "r²SCAN": -6.49, "PBEsol": -5.98}, "η_in_HSE06": 0.5}, {"nucleus": "¹⁷O", "count": 1, "place_Å": "2.24 -0.44 -1.58", "from_the_nearest_atom_with_the_most_spin_Å": 2.77, "neighbours": "3 Zr at 2.10 to 2.19 Å", "spin_on_each_atom": {"HSE06": 0.036, "DD-PBE0": 0.037, "r²SCAN": 0.038, "PBEsol": 0.043}, "spin_in_its_sphere_in_HSE06": {"s": 0.002, "p": 0.026}, "isotropic_a_MHz": {"HSE06": -13.0, "DD-PBE0": -12.6, "r²SCAN": -14.7, "PBEsol": -10.6}, "core's_part_of_a_in_HSE06_MHz": 4.33, "axial_b_MHz": {"HSE06": -5.53, "DD-PBE0": -5.62, "r²SCAN": -5.97, "PBEsol": -6.23}, "principal_values_in_HSE06_MHz": [-24.0, -7.53, -7.36], "axis_of_b_in_HSE06": "0.81 0.05 -0.58", "quadrupole_coupling_eQVzz/h_MHz": {"HSE06": 0.72, "DD-PBE0": 0.66, "r²SCAN": 0.52, "PBEsol": 0.36}, "η_in_HSE06": 0.69}, {"nucleus": "⁹¹Zr", "count": 1, "place_Å": "2.65 -1.84 -0.07", "from_the_nearest_atom_with_the_most_spin_Å": 2.76, "neighbours": "7 O at 2.05 to 2.30 Å and 1 C at 2.76 Å", "spin_on_each_atom": {"HSE06": 0.041, "DD-PBE0": 0.043, "r²SCAN": 0.043, "PBEsol": 0.054}, "spin_in_its_sphere_in_HSE06": {"s": 0.001, "d": 0.024, "f": 0.001}, "isotropic_a_MHz": {"HSE06": 11.7, "DD-PBE0": 12.0, "r²SCAN": 12.7, "PBEsol": 10.2}, "axial_b_MHz": {"HSE06": -2.6, "DD-PBE0": -2.62, "r²SCAN": -2.5, "PBEsol": -2.84}, "principal_values_in_HSE06_MHz": [14.8, 13.8, 6.49], "axis_of_b_in_HSE06": "0.76 0.23 0.60", "quadrupole_coupling_eQVzz/h_MHz": {"HSE06": -28.0, "DD-PBE0": -27.9, "r²SCAN": -27.2, "PBEsol": -27.9}, "η_in_HSE06": 0.45}, {"nucleus": "¹⁷O", "count": 1, "place_Å": "1.14 -3.02 1.00", "from_the_nearest_atom_with_the_most_spin_Å": 2.81, "neighbours": "4 Zr at 2.13 to 2.36 Å", "spin_on_each_atom": {"HSE06": 0.018, "DD-PBE0": 0.018, "r²SCAN": 0.018, "PBEsol": 0.021}, "spin_in_its_sphere_in_HSE06": {"s": 0.001, "p": 0.011}, "isotropic_a_MHz": {"HSE06": -9.34, "DD-PBE0": -9.26, "r²SCAN": -10.1, "PBEsol": -8.95}, "core's_part_of_a_in_HSE06_MHz": 1.73, "axial_b_MHz": {"HSE06": -2.56, "DD-PBE0": -2.59, "r²SCAN": -2.76, "PBEsol": -2.7}, "principal_values_in_HSE06_MHz": [-14.5, -6.88, -6.68], "axis_of_b_in_HSE06": "-0.45 0.83 -0.34", "quadrupole_coupling_eQVzz/h_MHz": {"HSE06": -1.1, "DD-PBE0": -1.1, "r²SCAN": -1.12, "PBEsol": -1.09}, "η_in_HSE06": 0.33}, {"nucleus": "¹⁷O", "count": 1, "place_Å": "-1.19 0.07 2.96", "from_the_nearest_atom_with_the_most_spin_Å": 2.98, "neighbours": "3 Zr at 2.03 to 2.18 Å", "spin_on_each_atom": {"HSE06": 0.019, "DD-PBE0": 0.019, "r²SCAN": 0.02, "PBEsol": 0.021}, "spin_in_its_sphere_in_HSE06": {"s": 0.001, "p": 0.011}, "isotropic_a_MHz": {"HSE06": -6.8, "DD-PBE0": -6.68, "r²SCAN": -8.18, "PBEsol": -6.13}, "core's_part_of_a_in_HSE06_MHz": 1.81, "axial_b_MHz": {"HSE06": -2.43, "DD-PBE0": -2.46, "r²SCAN": -2.71, "PBEsol": -2.56}, "principal_values_in_HSE06_MHz": [-11.7, -4.48, -4.26], "axis_of_b_in_HSE06": "-0.35 -0.28 0.90", "quadrupole_coupling_eQVzz/h_MHz": {"HSE06": 0.73, "DD-PBE0": 0.68, "r²SCAN": 0.53, "PBEsol": 0.47}, "η_in_HSE06": 0.48}, {"nucleus": "⁹¹Zr", "count": 1, "place_Å": "2.26 1.28 2.64", "from_the_nearest_atom_with_the_most_spin_Å": 3.32, "neighbours": "7 O at 2.04 to 2.35 Å", "spin_on_each_atom": {"HSE06": 0.011, "DD-PBE0": 0.012, "r²SCAN": 0.013, "PBEsol": 0.015}, "spin_in_its_sphere_in_HSE06": {"s": 0.002, "p": 0.001, "d": 0.008}, "isotropic_a_MHz": {"HSE06": -8.32, "DD-PBE0": -8.01, "r²SCAN": -7.4, "PBEsol": -8.08}, "axial_b_MHz": {"HSE06": -1.58, "DD-PBE0": -1.61, "r²SCAN": -1.49, "PBEsol": -1.81}, "principal_values_in_HSE06_MHz": [-11.5, -7.03, -6.45], "axis_of_b_in_HSE06": "0.43 0.71 0.55", "quadrupole_coupling_eQVzz/h_MHz": {"HSE06": 33.9, "DD-PBE0": 33.9, "r²SCAN": 33.3, "PBEsol": 33.3}, "η_in_HSE06": 0.41}], "agreement_between_methods": {"about": "Each is against HSE06. The overlap is 1 − Σ|s − s′|/Σ(|s| + |s′|) over all atoms, and is 1 where their spins are the same. The counts and the mean are over the shells above that have a principal value of 5 MHz or more in HSE06, and the mean is of the changes' sizes, in the principal value whose axis lies nearest to that of HSE06's largest. DD-PBE0 has nearly HSE06's share of exact exchange in this host, so their agreement is little test.", "DD-PBE0": {"overlap_of_the_atoms'_spins": 0.99, "shells_with_the_same_sign_of_a": "8 of 8", "same_strongest_shell": true, "mean_change_in_the_largest_principal_value_percent": 2}, "r²SCAN": {"overlap_of_the_atoms'_spins": 0.99, "shells_with_the_same_sign_of_a": "8 of 8", "same_strongest_shell": true, "mean_change_in_the_largest_principal_value_percent": 15}, "PBEsol": {"overlap_of_the_atoms'_spins": 0.94, "shells_with_the_same_sign_of_a": "8 of 8", "same_strongest_shell": true, "mean_change_in_the_largest_principal_value_percent": 7}}, "host_crystal": {"space_group": "P2_1/c", "primitive_cell_Å": ["5.1534 0.0000 -0.0098", "0.0000 5.2249 0.0000", "-0.8617 0.0000 5.2606"], "supercell_matrix": [[-1, -2, -1], [1, -2, 1], [-2, 1, 1]], "nearest_image_Å": 12.5}, "run_times": ["a rough start in PBEsol or PBEsol+U, an HSE06 relaxation, and the couplings in HSE06 and then in the three other methods, in VASP (144 atoms): 11,848 s on 16 vCPUs (AMD EPYC)."]}